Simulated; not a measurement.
{"property": "core-level binding energies and their shifts (XPS)", "surface": "bare Cu(111)", "species": "HfCl4 (hafnium tetrachloride), adsorbed whole. Its Hf is bonded to 4 Cu of the surface; 3 of its Cl are each bonded to 1 Cu of the surface.", "structure_from": "r²SCAN+rVV10 in our DFT code relaxed it, after a search with a learned potential. It's the lowest structure found in which the adsorbate stays whole, and its reactions, which may lead lower, weren't searched for. In that functional it lies at -1.23 eV from the clean slab and the free adsorbate.", "series": ["Core levels after adsorption of compounds of Hf on bare Cu(111), changing the ligands", "Core levels after adsorption of the compounds MCl4 on bare Cu(111), changing the central atom M", "Core levels after adsorption of HfCl4 on the close-packed faces of bare metals, changing the metal", "Core levels after adsorption of HfCl4 on bare Cu, changing the face", "Core levels after adsorption of HfCl4 on the metals, nitrides and oxides that meet in selective deposition, changing the surface"], "slab": "The slab was cut from the bulk crystal, with 4 atomic layers. The lowest 2 are held at the bulk's places. Here its cell has 64 Cu, Hf and 4 Cl in all, on 0.88 nm², which makes 1.14 of the added species per nm².", "definition": "A binding energy is the energy that takes one electron out of that atom's core shell, with the other electrons relaxed and the nuclei held, as in the main line of an X-ray photoelectron spectrum (XPS). It counts from the Fermi level. For a shift from a gas, the clean face's work function is added. A shift is this line less the other, so that a positive one is a higher binding energy. Its initial-state part is the change in the depth of the shell's Kohn–Sham level without a hole, and its final-state part is the rest, which is negative where the hole is better screened. Satellites, multiplets and vibrations are left out.", "method": "Plane-wave PAW DFT in VASP 6.6.1, in r²SCAN, RPBE and PBEsol, all on that one structure, with a cutoff of 450 eV, real-space projectors, Gaussian smearing of 0.15 eV, a shifted 4×4 mesh, and the Coulomb kernel cut off across the vacuum. The PAW files are Cu, Hf_sv_GW and Cl_GW. Each energy is the difference of two self-consistent total energies, with and without the hole (ΔSCF). The hole is spherical and has no spin, and the rest of the core is frozen. The runs have no spin. The electron goes to the Fermi level. Our own classical correction, for a charge and its mirror image with the calculated dipole, takes out the repulsion of the hole's periodic images. Charges are Bader's, from critic2, and count the hole's own. They're only a rough guide to a shift, since a hole makes its atom's basin swell, and the border between two atoms of one element moves easily. So a species' gain of Bader electrons overstates what the hole draws from the slab, most of all where its atom is bonded to the surface. A bond here is a distance within about 0.4 Å of the sum of two covalent radii.", "scale": "The calculation gives only differences, so each functional is made to match one measured line of each element, which no shift depends on: Hf 4f7/2 at 14.2 eV from the Fermi level in hafnium (as given by the X-Ray Data Booklet); Cl 2p3/2 at 207.39 eV in HCl gas (as given by Beach, 1985); Cu 2p3/2 at 932.7 eV from the Fermi level in copper (as given by the X-Ray Data Booklet).", "known_errors": "Our lab check was on faces of metals, clean and with atoms or small molecules. r²SCAN missed 19 measured shifts of the substrate's own top atoms by 0.07 eV on average, or 20% of their mean size (RPBE by 0.06 eV and PBEsol by 0.06 eV), and by 0.1 at most, and had the right sign in 15 of the 15 of 0.2 eV or more. It missed 34 binding energies by 0.20 eV on average, or 0.05% (RPBE by 0.26 eV and PBEsol by 0.27 eV), and by 0.7 at most. In a change of those from one species or surface to another it missed by 0.29 eV, or 23% of the changes' mean size. That met our own marks. It had no case like this one, with such a species on this sort of substrate, so these values' errors may be larger. A transition metal's own line in a compound is less sure: r²SCAN missed 6 measured shifts of Ti, Cr, Fe and Co between gases by 0.45 eV on average, or 18% (HSE06 by 0.30 eV). The scale of Hf is set in a metallic crystal, and carries over to other materials less well. On such scales r²SCAN's binding energies of gases were off from measurements by -0.1 to +0.1 eV for Sn, -1.2 to -0.3 eV for Ti, -1.1 to -0.3 eV for Cr, +0.3 to +0.4 eV for Fe and +0.2 to +0.9 eV for Co (at most 0.3%), and no other element was tested. A distance between such a line and another element's has that error too, and shifts between like compounds should be surer. On the molecules by which we chose the PAW files, r²SCAN's shifts differed on average from those of all-electron PySCF, whose whole core relaxes, by 0.04 eV for Hf (2%; 3 molecules; 0.25 eV in the final-state part alone), 0.09 eV for Cl (3%; 7 molecules; 0.03 eV in the final-state part alone) and 0.09 eV for Cu (16%; 3 molecules; 0.10 eV in the final-state part alone). In tests on Al, Cu or Ru, a line moved by 0.02 eV on average and 0.07 at most with the holes twice as far apart, at the same coverage (6 holes, in PBEsol); by 0.01 eV on average and 0.02 at most with a finer k-mesh (6 holes, in PBEsol); by 0.04 eV on average and 0.14 at most with a cutoff of 600 eV and exact projectors (6 holes, in r²SCAN). At the top of a tall species the holes' distance moved one by 0.11 eV. No thicker slab of a metal was tested. No shift of a surface species from a free molecule was checked against measurements, and such a one also has the error of the face's vacuum level. The lines are for this coverage, and include the field of the species in the other cells. In three PBEsol tests outside metals, a quarter of the coverage moved a line by 0.14 to 0.37 eV, or 14 to 27% of the species' change to the vacuum level. A line also depends on its structure: bonds 0.02 Å shorter moved one molecule's Hf 4f by 0.22 eV.", "substrate": {"about": "Its own lines are of a hole in a supercell of 64 atoms of the bulk crystal, at the slab's calculated lattice. The scales' crystals have lattices of their own, so even a pure metal's line can differ a little from the one that sets its scale.", "binding_energy_eV": {"Cu 2p3/2": {"r²SCAN": 932.8, "RPBE": 932.81, "PBEsol": 932.81}}, "clean_face's_work_function_eV": {"r²SCAN": 4.85, "RPBE": 4.61, "PBEsol": 4.92}, "work_function_with_the_species_in_r²SCAN_eV": 5.21}, "lines": [{"line": "Hf 4f7/2", "atom": "Hf1", "which_is": "Hf in HfCl4, bonded to 4 Cl, and to 4 Cu of the surface", "atoms_like_it_with_itself": 1, "bond_lengths_ang": {"Cl": [2.33, 2.44, 2.47, 2.48], "surface Cu": [2.5, 3.03, 3.19, 3.22]}, "height_over_the_clean_face's_outermost_heavy_atom_ang": 2.3, "binding_energy_eV": {"r²SCAN": 15.99, "RPBE": 15.84, "PBEsol": 15.75}, "shifts": [{"from": "free HfCl4's Hf bonded to 4 Cl", "eV": {"r²SCAN": -3.43, "RPBE": -3.46, "PBEsol": -3.22}, "initial-state_part_in_r²SCAN_eV": -0.39, "final-state_part_in_r²SCAN_eV": -3.04}], "in_r²SCAN": {"bader_charge_without_and_with_the_hole_e": [2.13, 1.8], "species'_gain_of_bader_electrons_with_the_hole": 1.11, "correction_for_the_hole's_images_already_included_eV": 0.0}}, {"line": "Cl 2p3/2", "atom": "Cl2", "which_is": "Cl in HfCl4, bonded to Hf, and to Cu of the surface", "atoms_like_it_with_itself": 3, "bond_lengths_ang": {"Hf": [2.47], "surface Cu": [2.43]}, "height_over_the_clean_face's_outermost_heavy_atom_ang": 2.4, "binding_energy_eV": {"r²SCAN": 198.51, "RPBE": 198.54, "PBEsol": 198.53}, "shifts": [{"from": "free HfCl4's Cl bonded to Hf", "eV": {"r²SCAN": -2.77, "RPBE": -2.87, "PBEsol": -2.69}, "initial-state_part_in_r²SCAN_eV": -0.14, "final-state_part_in_r²SCAN_eV": -2.63}], "in_r²SCAN": {"bader_charge_without_and_with_the_hole_e": [-0.61, -0.03], "species'_gain_of_bader_electrons_with_the_hole": 0.57, "correction_for_the_hole's_images_already_included_eV": -0.02}}, {"line": "Cl 2p3/2", "atom": "Cl3", "which_is": "Cl in HfCl4, bonded to Hf", "atoms_like_it_with_itself": 1, "bond_lengths_ang": {"Hf": [2.33]}, "height_over_the_clean_face's_outermost_heavy_atom_ang": 3.6, "binding_energy_eV": {"r²SCAN": 198.46, "RPBE": 198.51, "PBEsol": 198.47}, "shifts": [{"from": "free HfCl4's Cl bonded to Hf", "eV": {"r²SCAN": -2.81, "RPBE": -2.9, "PBEsol": -2.75}, "initial-state_part_in_r²SCAN_eV": -0.72, "final-state_part_in_r²SCAN_eV": -2.09}], "in_r²SCAN": {"bader_charge_without_and_with_the_hole_e": [-0.61, 0.03], "species'_gain_of_bader_electrons_with_the_hole": 0.67, "correction_for_the_hole's_images_already_included_eV": -0.1}}, {"line": "Cu 2p3/2", "atom": "Cu4", "which_is": "surface Cu bonded to 9 Cu, and to Cl and Hf of the species", "atoms_like_it_with_itself": 3, "bond_lengths_ang": {"Cu": "2.52 to 2.58", "species Cl": [2.43], "species Hf": [3.19]}, "height_over_the_clean_face's_outermost_heavy_atom_ang": 0.1, "binding_energy_eV": {"r²SCAN": 932.63, "RPBE": 932.62, "PBEsol": 932.63}, "shifts": [{"from": "the substrate's own line", "eV": {"r²SCAN": -0.18, "RPBE": -0.19, "PBEsol": -0.18}, "initial-state_part_in_r²SCAN_eV": -0.23, "final-state_part_in_r²SCAN_eV": 0.05}], "in_r²SCAN": {"bader_charge_without_and_with_the_hole_e": [0.11, 0.62], "range_of_the_like_atoms'_initial-state_shifts_from_this_one_eV": [-0.03, 0.05], "correction_for_the_hole's_images_already_included_eV": 0.0}}, {"line": "Cu 2p3/2", "atom": "Cu5", "which_is": "surface Cu bonded to 9 Cu, and to Hf of the species", "atoms_like_it_with_itself": 1, "bond_lengths_ang": {"Cu": "2.40 to 2.59", "species Hf": [2.5]}, "height_over_the_clean_face's_outermost_heavy_atom_ang": -0.2, "binding_energy_eV": {"r²SCAN": 933.23, "RPBE": 933.22, "PBEsol": 933.21}, "shifts": [{"from": "the substrate's own line", "eV": {"r²SCAN": 0.42, "RPBE": 0.41, "PBEsol": 0.4}, "initial-state_part_in_r²SCAN_eV": 0.67, "final-state_part_in_r²SCAN_eV": -0.25}], "in_r²SCAN": {"bader_charge_without_and_with_the_hole_e": [-0.39, 0.07], "correction_for_the_hole's_images_already_included_eV": 0.0}}], "agreement_of_the_functionals": {"shifts_whose_sign_they_agree_on": 5, "shifts_whose_sign_they_disagree_on": 0, "their_mean_span": "0.13 eV, or 7% of the shifts' mean size"}, "clean_face's_top_atoms'_binding_energies_in_r²SCAN_eV": ["Cu bonded to 9 Cu, 0.0 Å deep: 932.48", "Cu bonded to 12 Cu, 2.0 Å deep: 932.77"], "structure": {"about": "In Å, with z along the outward normal. The atoms with lines are numbered, and the rest of the species and the slab's nearest atoms follow.", "cell_ang": [[10.07, 0.0, 0.0], [-5.035, 8.721, 0.0], [0.0, 0.0, 20.0]], "atoms": ["Hf1 0.00 0.00 0.00", "Cl2 2.00 1.45 0.15", "Cl3 1.00 -1.65 1.31", "Cu4 1.50 1.74 -2.21", "Cu5 0.24 -0.46 -2.45", "Cl -1.27 2.08 0.24", "Cl -2.21 -1.11 0.14", "Cu -1.05 0.31 -4.32", "Cu 0.23 -1.91 -4.37", "Cu 1.51 0.31 -4.36", "Cu -2.30 -0.45 -2.20", "Cu 1.47 -2.60 -2.26", "Cu -1.06 1.77 -2.22", "Cu 2.74 -0.45 -2.30", "Cu -1.02 -2.63 -2.29", "Cu 4.02 1.76 -2.31", "Cu 0.24 2.46 -4.28", "Cu 2.74 3.94 -2.32", "Cu 2.74 2.47 -4.32", "Cu 0.22 3.96 -2.31", "Cu 1.46 6.09 -2.31", "Cu 2.73 -4.76 -2.31", "Cu -2.28 -1.88 -4.31", "Cu 2.74 -1.89 -4.33", "Cu 6.49 1.76 -2.31", "Cu 4.01 0.29 -4.33"]}, "run_times": ["the ground state of a slab in VASP, in PBEsol and then RPBE and then r²SCAN (69 atoms): 2,127 s on 16 vCPUs (AMD EPYC).", "a core hole of a slab in VASP, in PBEsol and then RPBE and then r²SCAN, 5 runs (69 atoms): 1,815 to 3,189 s each on 16 vCPUs (AMD EPYC)."]}